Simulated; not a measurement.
{"formula": "Y2NiF8", "space_group": "C2/m", "property": "Bader charges", "method": {"name": "r²SCAN+U (U = 2.4 eV on Ni), with Bader's analysis of the density", "program": "our DFT code", "known_error": "In our tests on over 100 crystals, our DFT code's and VASP's mean charges of an element differed by 0.01 e in the median, and by about 0.3 e at most, in perchlorates, where our DFT code's match a calculation with all the electrons."}, "notes": ["Sites are numbered by element in the order of the structure's list, and are given only where an element's atoms differ by 0.05 e or more.", "A Bader charge is not an oxidation state: in a salt it's usually smaller, and in an alloy it also counts how the atoms share the space.", "Our own script averages the atoms' charges, and gives any maximum of the density on a bond between two like atoms of a non-metal or metalloid to those atoms.", "The remaining notes are on the crystal's structure and ground state.", "In our tests on five chlorides and bromides, the gap in r²SCAN with a U was up to 1.5 eV too narrow. We have tested no fluoride, whose gap may be several eV too narrow.", "r²SCAN+U can choose the wrong magnetic order, or give one to a crystal that really has none."], "caution": "The crystal's structure or ground state is in some doubt; see the notes after the results.", "structure": {"cell": {"a": 9.441, "b": 7.047, "c": 4.543, "beta": 108.94}, "sites": [["Y", "4i", 0.3243, 0, 0.6192], ["Ni", "2a", 0, 0, 0], ["F", "4i", 0.1325, 0, 0.7566], ["F", "4i", 0.4197, 0, 0.2002], ["F", "8j", 0.1462, 0.1923, 0.2644]], "relaxed_in": "r²SCAN+U (U = 2.4 eV on Ni)", "starting_structure": "a calculated one from the Alexandria database"}, "values": {"mean_charges_e": {"Y": 2.42, "Ni": 1.52, "F": -0.8}, "charges_of_unlike_sites_e": {"F1": -0.77, "F2": -0.82, "F3": -0.79}, "mean_basin_volumes_Å3": {"Y": 11.9, "Ni": 8.6, "F": 13.8}}, "ground_state": {"method": "r²SCAN+U", "program": "our DFT code", "energy_above_hull_meV_per_atom": 49, "magnetic_order": "antiferromagnetic", "kind_of_order_is_decided_in_this_method": false}, "notes_on_the_results": {"notes": ["The remaining notes are on the crystal's structure and ground state.", "The magnetic order is undecided, since the lowest states are too close to rank with confidence.", "The gap depends on the order: in r²SCAN+U and on the same k-points, another state, with a net moment of 2.0 μB per formula unit, has a gap that is 0.06 eV narrower."]}, "run_times": {"this_property": ["Our DFT code, r²SCAN+U single point with Bader charges (22 atoms, 128 k-points, spin-polarised): 29 s on 16 vCPUs (AMD EPYC)."]}}